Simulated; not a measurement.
{"formula": "BiCr(PO4)2", "space_group": "P-3m1", "property": "phonon spectrum", "method": {"name": "harmonic phonons by finite displacements in r²SCAN+U", "program": "Our DFT code for the forces and phonopy 4.13 for the interpolation, with our own scripts for the force constants and sums", "known_error": "In our tests of r²SCAN, 11 of 136 crystals with a measured structure had an imaginary mode, and in 7 crystals whose lowest mode was at 20i to 73i cm⁻¹, VASP's lay within 9 cm⁻¹ of it."}, "notes": ["The force constants are from frozen waves at 6 distinct wavevectors, on a superlattice that is at least 10 Å across.", "Its magnetic state has less symmetry than its space group, as has any distortion that comes with it, which can split modes, and where it makes two kinds of one named point, the softer is listed.", "The LO–TO splitting is from Born charges and ε∞ found by perturbation theory in our DFT code with PBEsol+U, on the crystal as relaxed in PBEsol+U, with a U of 2.8 eV on Cr, so the longitudinal modes and the highest frequency are less sure than the rest.", "The optical frequencies at Γ are without the shift of the longitudinal modes.", "The zone's boundary is listed only where a wave doubles the cell.", "The dispersion's lines are in the reciprocal axes of the conventional cell, and run from Γ up to the wave that doubles the primitive cell. A point with * is interpolated, which is least sure for the lowest branches, and can make a real mode imaginary. At ζ = 0 the longitudinal modes have their shift for that direction. A mode with * that lies below the lowest calculated one may be the interpolation's own error. The moments make some equivalent directions unlike. Each line is only one of those, and its indices don't say which.", "A negative frequency is an imaginary one.", "The vibrations are calculated without spin–orbit coupling, which can shift them with such heavy atoms.", "The remaining notes are on the crystal's structure and ground state.", "In our tests on oxides, the gap in r²SCAN with a U missed measured ones by 0.5 eV on average, and was about as often too wide as too narrow.", "With spin–orbit coupling a gap in r²SCAN+U is usually too narrow, so it needn't be nearer the real one than the gap without.", "r²SCAN+U can choose the wrong magnetic order, or give one to a crystal that really has none."], "caution": "Some of these results are doubtful; see the notes after them.", "values": {"has_imaginary_modes": true, "most_imaginary_frequency_cm-1": -98, "most_imaginary_at": "Γ", "highest_frequency_cm-1": 1195, "optical_frequencies_at_gamma_cm-1": [-98, -98, -71, 110, 116, 141, 142, 169, 170, 238, 238, 274, 302, 303, 391, 391, 416, 419, 419, 528, 570, 570, 579, 579, 585, 1011, 1011, 1037, 1038, 1038, 1042, 1072, 1126], "highest_longitudinal_frequency_at_gamma_cm-1": 1152, "frequencies_at_zone_boundary_cm-1": {"A": [-94, -94, -74, 104, 105, 111, 111, 112, 129, 134, 135, 154, 225, 226, 256, 329, 330, 401, 401, 406, 406, 454, 556, 556, 580, 586, 592, 592, 1017, 1017, 1032, 1032, 1034, 1046, 1128, 1130], "L": [-76, 46, 56, 78, 79, 123, 157, 177, 180, 196, 215, 249, 261, 269, 291, 293, 326, 350, 359, 389, 395, 448, 531, 557, 561, 575, 584, 624, 1018, 1026, 1026, 1032, 1069, 1074, 1080, 1158], "M": [-75, -63, 39, 77, 82, 101, 132, 182, 193, 209, 232, 245, 249, 266, 302, 308, 312, 345, 364, 382, 418, 427, 546, 554, 554, 588, 597, 600, 1013, 1026, 1027, 1038, 1048, 1077, 1082, 1195]}, "dispersion_cm-1": {"(ζ, 0, 0)": {"ζ = 0": [-98, -71, 0, 0, 0, 47, 110, 116, 141, 142, 169, 170, 238, 238, 274, 303, 385, 391, 394, 416, 419, 419, 528, 569, 570, 579, 585, 591, 1011, 1037, 1038, 1038, 1042, 1072, 1126, 1152], "ζ = 1/4*": [-78, 40, 48, 60, 65, 76, 138, 142, 171, 184, 192, 212, 231, 235, 250, 314, 370, 378, 380, 405, 408, 422, 533, 553, 570, 583, 592, 601, 1014, 1031, 1034, 1036, 1044, 1074, 1099, 1181], "ζ = 1/2": [-75, -63, 39, 77, 82, 101, 132, 182, 193, 209, 232, 245, 249, 266, 302, 308, 312, 345, 364, 382, 418, 427, 546, 554, 554, 588, 597, 600, 1013, 1026, 1027, 1038, 1048, 1077, 1082, 1195]}, "(ζ, ζ, 0)": {"ζ = 0": [-98, -71, 0, 0, 0, 47, 110, 116, 141, 142, 169, 170, 238, 238, 274, 302, 385, 391, 394, 416, 419, 419, 528, 569, 570, 579, 585, 591, 1011, 1037, 1038, 1038, 1042, 1072, 1126, 1152], "ζ = 1/3*": [-110, -47, -47, 55, 155, 155, 194, 194, 194, 226, 226, 240, 248, 248, 256, 317, 317, 318, 385, 390, 390, 436, 541, 541, 576, 582, 599, 599, 1015, 1015, 1042, 1042, 1048, 1078, 1078, 1187], "ζ = 1/2": [-75, -63, 39, 77, 82, 101, 132, 182, 193, 209, 232, 245, 249, 266, 302, 308, 312, 345, 364, 382, 418, 427, 546, 554, 554, 588, 597, 600, 1013, 1026, 1027, 1038, 1048, 1077, 1082, 1195]}, "(0, 0, ζ)": {"ζ = 0": [-98, -98, -71, 0, 0, 0, 110, 141, 142, 169, 170, 188, 238, 238, 274, 302, 303, 391, 391, 419, 419, 450, 569, 569, 570, 579, 579, 585, 1011, 1011, 1037, 1038, 1038, 1043, 1124, 1126], "ζ = 1/4*": [-93, -93, -72, 53, 53, 76, 111, 118, 119, 169, 170, 180, 227, 227, 265, 317, 318, 394, 394, 414, 414, 452, 561, 561, 574, 586, 587, 587, 1013, 1014, 1035, 1035, 1035, 1045, 1126, 1128], "ζ = 1/2": [-94, -94, -74, 104, 105, 111, 111, 112, 129, 134, 135, 154, 225, 226, 256, 329, 330, 401, 401, 406, 406, 454, 556, 556, 580, 586, 592, 592, 1017, 1017, 1032, 1032, 1034, 1046, 1128, 1130]}}, "density_of_states": {"bin_width_cm-1": 100, "percent_of_modes": [8, 15, 14, 14, 5, 14, 2, 0, 0, 0, 19, 4], "percent_imaginary": 4.6}, "mean_frequency_cm-1": null, "zero_point_energy_meV_per_atom": null, "vibrational_entropy_J_per_K_mol_atoms": null, "isochoric_heat_capacity_J_per_K_mol_atoms": null}, "structure": {"cell": {"a": 5.089, "c": 6.587}, "sites": [["Bi", "1a", 0, 0, 0], ["Cr", "1b", 0, 0, 0.5], ["P", "2d", "1/3", "2/3", 0.2313], ["O", "2d", "1/3", "2/3", 0.0004], ["O", "6i", 0.1679, 0.8321, 0.3053]], "relaxed_in": "r²SCAN+U (U = 1 eV on Cr)", "starting_structure": "a calculated one from the Alexandria database"}, "ground_state": {"method": "r²SCAN+U", "program": "our DFT code", "energy_above_hull_meV_per_atom": 67, "magnetic_order": "antiferromagnetic"}, "notes_on_the_results": {"notes": ["There are imaginary modes at 6 of the 6 wavevectors that were calculated. The lowest calculated mode is 98i cm⁻¹ at Γ. It has 43% of its kinetic energy on Bi and 43% on O, and moves the atoms mostly perpendicular to c. O moves furthest. So the crystal would distort at 0 K, unless zero-point motion prevents it. Heat can make such a structure stable, which harmonic phonons can't show.", "The sums over the modes don't count as values, since they need every mode to be real. With every imaginary mode, which is 4.6% of all, taken as a real one of the same size, the sums over the zone give a mean frequency of 468 cm⁻¹, a zero-point energy of 87.1 meV per atom, and at 298 K an entropy of 19.4 and a heat capacity of 16.7 J/(K·mol of atoms). The lowest gap in the spectrum runs from 454 to 527 cm⁻¹.", "The forces are those of its calculated antiferromagnetic order at 0 K."]}, "run_times": {"this_property": ["Our DFT code, r²SCAN+U single point, 101 runs (spin-polarised): from 17 s (24 atoms, 64 k-points) to 59 s (48 atoms, 32 k-points) on 16 vCPUs, summing to 57 min.", "Our DFT code, PBEsol+U single point (24 atoms, 36 k-points, spin-polarised): 14 s on 4 vCPUs (AMD EPYC).", "Our DFT code, PBEsol+U single point (24 atoms, 135 k-points, spin-polarised): 13 s on 16 vCPUs (Intel Xeon).", "Our DFT code, PBEsol+U relaxation (24 atoms, 36 k-points, spin-polarised, 6 steps): 9 s on 16 vCPUs (AMD EPYC).", "Our DFT code, PBEsol+U single point with band energies, 3 runs (24 atoms, 135 k-points, spin-polarised): from 14 s (bands at 34 k-points) to 26 s (bands at 82 k-points) on 16 vCPUs, summing to 63 s.", "Our DFT code, PBEsol+U DFPT permittivity and Born charges with their ground state (24 atoms, 48 k-points, further k-points of its own for the field's response, spin-polarised): 34 s on 16 vCPUs (AMD EPYC).", "phonopy, phonon spectrum and thermal properties from given force constants (12 atoms): 6 s on 4 vCPUs (AMD EPYC).", "phonopy, phonon density of states from given force constants (12 atoms): 3 s on 4 vCPUs (AMD EPYC).", "phonopy, phonon dispersion from given force constants (12 atoms): 2 s on 4 vCPUs (AMD EPYC).", "Together these used 16 vCPU-hours."]}}